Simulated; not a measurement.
{"formula": "Ag2In2Te3S", "space_group": "C2", "property": "surface energy and band edges", "of": {"face": "(1 1 0)", "terminations": ["S, with In at 0.53 Å beneath it as cut", "Ag, with Te at 0.77 Å beneath it as cut"]}, "method": {"name": "r²SCAN+rVV10 on a slab, with HSE06 for the band edges that are marked so", "program": "dft", "known_error": "In our tests on ten faces, ionisation energies were on average 0.4 eV off in HSE06 and 0.8 in r²SCAN, and up to 1.1 and 1.7 too low (MgO), and seven faces' affinities 0.3 and 0.4 eV off on average, and up to 0.9 and 1.2; the surface energy is untested."}, "notes": ["The cut breaks 4.6 Ag–S (2.52 Å), 2.3 Ag–Te (2.81 Å) and 2.3 In–Te (2.78 Å) bonds per nm², for the two new faces together.", "The slab's two sides differ, so its energy and stress are their means, and any pair of numbers is in the order of the terminations.", "The slab is bare and stoichiometric. A learned potential (PET-OMat) chose its cut and starting positions, from which r²SCAN+rVV10 relaxed it, with its middle held. A reconstruction may have been missed.", "The remaining notes are on the crystal's structure and ground state.", "r²SCAN+rVV10 puts Cu's and Ag's filled d levels too high, so such a compound's gap is typically 0.6 to 1.1 eV too narrow, and can close.", "With spin–orbit coupling a gap in r²SCAN+rVV10 is usually too narrow, so it needn't be nearer the real one than the gap without."], "caution": "Some of these results are doubtful; see the notes after them.", "values": {"mean_surface_energy_J_per_m2": 0.43, "ionisation_energy_eV": [5.54, 5.17], "electron_affinity_eV": [4.93, 4.56], "ionisation_energy_hse06_eV": [5.82, 5.41], "electron_affinity_hse06_eV": [4.75, 4.35], "mean_tensile_surface_stress_averaged_over_directions_N_per_m": 0.0, "outer_atoms_move_out_from_slab_middle_A": [{"S": -0.21}, {"Ag": -1.02}]}, "structure": {"cell": {"a": 13.753, "b": 6.366, "c": 6.272, "beta": 116.12}, "sites": [["Ag", "4c", 0.1113, 0, 0.8247], ["In", "4c", 0.1216, 0.4691, 0.3816], ["Te", "2a", 0, 0.735, 0], ["Te", "4c", 0.248, 0.2225, 0.2353], ["S", "2b", 0, 0.2532, 0.5]], "relaxed_in": "r²SCAN+rVV10", "starting_structure": "a calculated one, made by putting other elements into a structure from the Materials Project or the Crystallography Open Database and relaxing it with the learned potential PET-OMat", "slab": {"atoms": 32, "thickness_A": 22.6, "surface_cell": {"a": 6.27, "b": 7.58, "gamma": 113.5}}}, "ground_state": {"method": "r²SCAN+rVV10", "program": "dft", "energy_above_hull_meV_per_atom": 22, "magnetic_order": "none"}, "notes_on_the_results": {"notes": ["Relaxing moves Ag atoms by up to 1.4 Å, so the values are of a face that has rearranged, and may no longer end as it was cut.", "The values leave out spin–orbit coupling, which takes the crystal's gap from 0.60 to 0.49 eV, and can move both band edges.", "Another cut of this face gives 0.4 J/m², as the mean of its two sides."]}, "run_times": {"this_property": ["The learned potential PET-OMat, first guess at the structure, which DFT may not use (8 atoms): 19 s on 4 vCPUs (Intel Xeon).", "The learned potential PET-OMat, screening and relaxations of candidate slabs, 3 runs (at most 128 atoms): from 40 s (1 face) to 4.5 min (15 faces) on 16 vCPUs, summing to 6.9 min.", "r²SCAN+rVV10 single point, 20 runs: from 18 s (24 atoms, 9 k-points, cell with vacuum) to 1.9 min (64 atoms, 15 k-points, cell with vacuum) on 16 vCPUs (AMD EPYC), summing to 13 min.", "r²SCAN+rVV10 single point, 3 runs (8 atoms): from 30 s (140 k-points) to 39 s (120 k-points) on 4 vCPUs (AMD EPYC), summing to 1.8 min.", "r²SCAN+rVV10 relaxation in a fixed cell, 10 runs (cell with vacuum): from 45 s (24 atoms, 12 k-points, 6 steps) to 3.4 min (64 atoms, 8 k-points, 8 steps) on 16 vCPUs (AMD EPYC), summing to 14 min.", "r²SCAN+rVV10 single point with band energies, 5 runs (cell with vacuum): from 66 s (32 atoms, 20 k-points, bands at 20 k-points) to 3.1 min (64 atoms, 15 k-points, bands at 14 k-points) on 16 vCPUs (AMD EPYC), summing to 7.9 min.", "r²SCAN+rVV10 single point with band energies, 2 runs (8 atoms, bands at 1 k-point): 17 s (60 k-points) and 18 s (75 k-points) on 4 vCPUs (AMD EPYC).", "HSE06 single point with band energies (8 atoms, 60 k-points, bands at 1 k-point): 43 s on 16 vCPUs (AMD EPYC).", "HSE06 single point, 5 runs: from 1.9 min (8 atoms, 60 k-points) to 17 min (24 atoms, 9 k-points, cell with vacuum) on 16 vCPUs (AMD EPYC), summing to 57 min.", "HSE06 single point (48 atoms, 6 k-points, cell with vacuum): 3.3 h on 32 vCPUs (AMD EPYC).", "Together these used 132 vCPU-hours.", "These runs were for 5 cuts of its faces together."]}}